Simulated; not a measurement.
{"formula": "Sb2TeSe2", "space_group": "R3m", "property": "Seebeck coefficient against doping and temperature", "of": {"carriers": "electrons"}, "method": {"name": "Boltzmann equation at a constant relaxation time, on HSE06's bands with spin–orbit coupling, as our own script fitted them to its levels and r²SCAN's", "program": "The DFT code and BoltzTraP2 26.3.1", "known_error": "In our tests on 16 doped crystals with gaps under 1 eV in r²SCAN, it missed 66 measured coefficients by 20 μV/K in the median, and nine in ten by under 70. Our checks add no k-points between the lines that a note describes, so a value can occasionally be off by several times what they show, above all where many bands cross near an edge, as in a supercell."}, "notes": ["Each mass is that of one parabolic band with as many electrons and the same conductivity or Seebeck coefficient. Those are of the electrons alone, and count the undoped crystal's own among them.", "The values without an axis are for grains of all orientations side by side.", "While one sign of carrier conducts, the coefficient depends on how the relaxation time changes with energy, and not on its length. The second set of values has scattering in proportion to the density of states, which in doped crystals missed measurements by more, nearly always falling short, and sometimes had the wrong sign.", "Doping only moves the Fermi level in the static crystal's bands, which is crude at 10²¹ per cm³. Phonon drag and polarons are left out, and whether the crystal can be so doped or so heated isn't calculated.", "The remaining notes are on the crystal's structure and ground state.", "The ground state's two gaps alone don't show whether spin–orbit coupling has inverted the bands.", "Without spin–orbit coupling, a narrow gap in r²SCAN+rVV10 of a compound of Sb, Te, Hg or Tl can be too wide as well as too narrow.", "With spin–orbit coupling a gap in r²SCAN+rVV10 is usually too narrow, unless the bands are inverted, so it needn't be nearer the real one than the gap without."], "caution": "Some of these results are doubtful; see the notes after them.", "structure": {"cell": {"a": 4.116, "c": 29.681}, "sites": [["Sb", "3a", 0, 0, 0], ["Sb", "3a", 0, 0, 0.2097], ["Te", "3a", 0, 0, 0.3928], ["Se", "3a", 0, 0, 0.6041], ["Se", "3a", 0, 0, 0.8258]], "relaxed_in": "r²SCAN+rVV10", "starting_structure": "a calculated one from the Materials Project"}, "values": {"net_doping_per_cm3": [1e+18, 1e+19, 1e+20, 1e+21], "seebeck_coefficient_microvolt_per_K": {"300 K": [-293, -116, -48, null], "600 K": [-216, -208, -100, null], "900 K": [-2, -195, -158, null]}, "seebeck_coefficient_with_scattering_by_density_of_states_microvolt_per_K": {"300 K": [-262, -75, 1, null], "600 K": [-239, -139, -19, null], "900 K": [-145, -158, -46, null]}, "seebeck_coefficient_by_axis_microvolt_per_K": {"a": {"300 K": [-295, -119, -51, null], "600 K": [-240, -214, -102, null], "900 K": [-42, -211, -156, null]}, "c": {"300 K": [-281, -100, -20, null], "600 K": [-95, -173, -79, null], "900 K": [177, -89, -179, null]}}, "conductivity_over_relaxation_time_1e18_per_ohm_m_s": {"300 K": [0.15, 1.3, 8.9, null], "600 K": [0.18, 1.1, 8.5, null], "900 K": [0.8, 1.3, 8.2, null]}, "conductivity_over_relaxation_time_by_axis_1e18_per_ohm_m_s": {"a": {"300 K": [0.18, 1.6, 12, null], "600 K": [0.23, 1.5, 12, null], "900 K": [0.99, 1.6, 11, null]}, "c": {"300 K": [0.074, 0.6, 2.3, null], "600 K": [0.09, 0.46, 2.2, null], "900 K": [0.43, 0.5, 2.4, null]}}, "undoped_seebeck_coefficient_microvolt_per_K": {"300 K": -55, "600 K": 22, "900 K": 37}, "undoped_seebeck_coefficient_with_scattering_by_density_of_states_microvolt_per_K": {"300 K": -81, "600 K": -135, "900 K": -134}, "undoped_seebeck_coefficient_by_axis_microvolt_per_K": {"a": {"300 K": -105, "600 K": -19, "900 K": -3}, "c": {"300 K": 122, "600 K": 187, "900 K": 214}}, "undoped_conductivity_over_relaxation_time_1e18_per_ohm_m_s": {"300 K": 0.0023, "600 K": 0.13, "900 K": 0.79}, "undoped_conductivity_over_relaxation_time_by_axis_1e18_per_ohm_m_s": {"a": {"300 K": 0.0027, "600 K": 0.16, "900 K": 0.96}, "c": {"300 K": 0.0015, "600 K": 0.081, "900 K": 0.45}}, "undoped_carriers_of_each_sign_per_cm3": {"300 K": 8400000000000000.0, "600 K": 6.1e+17, "900 K": 4.3e+18}, "fermi_level_above_the_conduction_band_bottom_eV": {"300 K": [-0.03, 0.05, 0.25, null], "600 K": [-0.1, 0.02, 0.23, null], "900 K": [-0.11, -0.03, 0.2, null]}, "conductivity_mass_in_electron_masses": {"300 K": [0.19, 0.22, 0.32, null], "600 K": [0.23, 0.25, 0.33, null], "900 K": [0.28, 0.29, 0.35, null]}, "seebeck_mass_in_electron_masses": {"300 K": [0.21, 0.2, 0.35, null], "600 K": [0.23, 0.24, 0.39, null], "900 K": [null, 0.32, 0.48, null]}, "highest_power_factor_over_relaxation_time_1e10_W_per_m_K2_s": {"300 K": 6.9, "600 K": 31, "900 K": 63}, "doping_at_that_power_factor_per_cm3": {"300 K": 5e+20, "600 K": 6e+20, "900 K": 7e+20}, "seebeck_coefficient_at_that_power_factor_microvolt_per_K": {"300 K": -45, "600 K": -89, "900 K": -118}, "with_a_coefficient_of_at_least_100_microvolt_per_K": {"highest_power_factor_over_relaxation_time_1e10_W_per_m_K2_s": {"300 K": 1.8, "600 K": 8.5}, "doping_at_that_power_factor_per_cm3": {"300 K": 5e+18, "600 K": 1e+20}, "seebeck_coefficient_at_that_power_factor_microvolt_per_K": {"300 K": -157, "600 K": -100}}, "gap_of_these_bands_eV": 0.32}, "ground_state": {"method": "r²SCAN+rVV10", "program": "dft", "energy_above_hull_meV_per_atom": 9, "magnetic_order": "none"}, "notes_on_the_results": {"notes": ["The bands are r²SCAN's, corrected by a fit to HSE06's own levels at 39 k-points. Near the edges the fit misses a point that is left out of it by about 2 meV, on average.", "The bands have a gap of 0.32 eV, against a gap of 0.23 eV in r²SCAN with spin–orbit coupling.", "Within 0.3 eV of their bottom, the conduction bands have minima at a point near k = (0.01, 0.02, 0.02) (one valley, with one spin). Here k is in the reciprocal axes of the conventional cell. Valleys with a barrier of under 15 meV between them count as one. Where the coupling parts the spins, a valley that is named for a point may lie beside it. Where two bands cross, the interpolation can make the crossing look like a valley.", "The sums count the calculated bands' states within 1.2 eV of the band edges, with BoltzTraP2's limit on the Fermi function's argument (fd._FD_XMAX) set to 60. For the second set, our script finds the mean squared velocity at each energy in bins of 0.005 meV, on up to eight randomly shifted k-meshes.", "BoltzTraP2 interpolated the bands from 1,549 k-points that symmetry leaves distinct, and misses further points near the edges by about 2 meV. The crystal's lattice planes lie up to 9.9 Å apart, so each k-point near a band edge was put on a line of 16 across the zone, at right angles to those planes. As a check, the sums were repeated with lines of half as many, and with a Fourier series that is smoother from one line to the next, each time with other random shifts. That changes the given tables of Seebeck coefficients and conductivities by 4% or less, with a coefficient's size taken as at least 86 μV/K and at most 500. A Seebeck mass is also null where the coefficient is under 10 μV/K in size.", "The undoped crystal's own electrons and holes change the coefficient by 10 μV/K or more up to 10¹⁸ per cm³ at 600 K and up to 10¹⁹ at 900 K, and the second set's often at heavier doping and lower temperature too. Those values hang on the gap, and on giving electrons and holes the same relaxation time.", "The undoped values hang on the gap, and the coefficient above all on the assumption that electrons and holes have the same relaxation time. At 600 and 900 K the two sets disagree even in its sign, so the bands alone don't settle it. At 300 K they hold only for a perfect crystal, since a real one's defects can outnumber so few carriers.", "A null Seebeck coefficient at one doping is where the Fermi level would lie over 0.5 eV beyond the gap, which wasn't calculated.", "The highest power factor is sought among the dopings of 10¹⁷ to 10²¹ per cm³ that give the coefficient the carriers' own sign, and leave the Fermi level within 0.5 eV of the gap. At 300, 600 and 900 K it is still rising at one of those limits. At 300 and 600 K its coefficient is under 100 μV/K in size, so the carriers' own conduction of heat would leave a poor thermoelectric.", "The remaining notes are on the crystal's structure and ground state.", "Learned potentials relaxed some other structures of this formula and put them higher, and DFT didn't calculate them, so one may still be lower."]}, "run_times": {"this_property": ["r²SCAN single point, 2 runs (5 atoms): 4 s (100 k-points) and 9 s (338 k-points) on 4 vCPUs (AMD EPYC).", "r²SCAN single point with band energies, 3 runs (5 atoms, 200 k-points): from 10 s (bands at 10 k-points) to 19 s (bands at 104 k-points) on 4 vCPUs, summing to 47 s.", "r²SCAN+SOC single point with band energies, 13 runs (5 atoms, 144 k-points): from 14 s (bands at 42 k-points) to 2.2 min (bands at 152 k-points) on 16 vCPUs, summing to 17 min.", "r²SCAN+SOC single point with band energies, 2 runs (5 atoms, 144 k-points): 21 s (bands at 8 k-points) and 27 s (bands at 19 k-points) on 4 vCPUs (AMD EPYC).", "Gaussian-process model of a hybrid's correction to the bands, 3 runs: 1 to 2 s each on 4 vCPUs (AMD EPYC), summing to 4 s.", "HSE06+SOC single point with band energies, 2 runs (5 atoms, 49 k-points, light settings): 3.4 min (bands at 13 k-points) and 14 min (bands at 18 k-points) on 16 vCPUs.", "BoltzTraP2, band interpolation and Boltzmann transport, 3 runs (5 atoms, 12 bands): from 63 s to 1.8 min (both of those: 1,549 irreducible k-points) on 4 vCPUs (Intel Xeon), summing to 4.1 min.", "BoltzTraP2, band interpolation and search for valleys (5 atoms, 12 bands, 338 irreducible k-points): 20 s on 4 vCPUs (Intel Xeon).", "Together these used 9.6 vCPU-hours."]}}